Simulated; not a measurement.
{"formula": "Mn2Co4Zn2C", "space_group": "I4/mmm", "property": "orbital make-up of the electronic states", "method": {"name": "r²SCAN, with Löwdin's projections of the states", "program": "our DFT code", "known_error": "In our tests on 61 crystals, our DFT code and VASP agreed within 0.05 eV on a centre and 1 point on a share nine times in ten, but another choice of orbitals often changes a share by 10 to 60% of itself, and typically moves a centre by 0.1 eV, or by 0.3 for an early metal's d and 0.7 for a metal's p."}, "notes": ["Our DFT code projects the states on free atoms' orbitals, made orthogonal by Löwdin's method, and our own script averages over energy, so counts and shares are approximate.", "A shell's centre is the mean energy of the middle 80% of its filled states, over all its element's atoms, and its marks are the means around their 10% and 90% points. Its count includes its share of the bonds, so a formally empty shell has one too.", "In our tests against measurement (in arXiv:1505.05245 and arXiv:2007.11150), r²SCAN put the d states of Zn and Cd 1.6 to 3.2 eV too high.", "Energies are from the Fermi level, and states are counted down to −12 eV, or −17 for Zn 3d and C 2p. A shell may have gaps between its marks, so its centre is a mean and needn't be a level. Weight in a distant band can pull a mark far out, and the centre too.", "Densities of states are of both spins, and are converged to about 5%, except beside narrow peaks and in dips. Those at the Fermi level are averaged over about 0.1 eV, so beside a steep edge they take in its tail.", "The rest of the states lies in shells that aren't named, such as most elements' outer s, or in no orbital, as between the atoms. Most metals' empty p shells aren't projected on, so their neighbours' counts and shares take in part of that weight.", "The remaining notes are on the crystal's structure and ground state.", "r²SCAN puts the magnetic metals Cr, Fe and Co too low in energy beside many of their compounds, so one that has been made can seem unstable, most of all where that element is among its competing phases.", "r²SCAN can give a metal moments that are too large, or that the real one lacks, and can choose the wrong order."], "structure": {"cell": {"a": 5.382, "c": 6.953}, "sites": [["Mn", "4e", 0, 0, 0.2772], ["Co", "8h", 0.2511, 0.2511, 0], ["Zn", "4d", 0, 0.5, 0.25], ["C", "2a", 0, 0, 0]], "relaxed_in": "r²SCAN", "starting_structure": "a calculated one from the Alexandria database"}, "values": {"filled_shells": {"Mn 3d": {"electrons_per_atom": 5.8, "centre_eV": -2.63, "lower_mark_eV": -5.0, "upper_mark_eV": -1.0}, "Co 3d": {"electrons_per_atom": 7.8, "centre_eV": -2.35, "lower_mark_eV": -4.6, "upper_mark_eV": -0.8}, "Zn 3d": {"electrons_per_atom": 9.9, "centre_eV": -7.44, "lower_mark_eV": -7.6, "upper_mark_eV": -6.9}, "C 2p": {"electrons_per_atom": 3.6, "centre_eV": -5.5, "lower_mark_eV": -7.7, "upper_mark_eV": -1.9}}, "states_at_the_fermi_level_per_eV_per_atom": 0.51, "mean_states_per_eV_per_atom_in_ranges_from_the_fermi_level": {"−1.5 to 0 eV": 0.91, "−0.3 to 0 eV": 0.53, "0 to 0.3 eV": 0.67, "0 to 1.5 eV": 0.63}, "shares_at_the_fermi_level_percent": {"Co 3d": 70, "Mn 3d": 12, "C 2p": 5, "Zn 3d": 1, "the rest": 12}, "states_at_the_fermi_level_per_eV_per_atom_of_its_element": {"Mn 3d": 0.28, "Co 3d": 0.8, "Zn 3d": 0.019, "C 2p": 0.23}}, "ground_state": {"method": "r²SCAN", "program": "our DFT code", "energy_above_hull_meV_per_atom": 100, "magnetic_order": "ferromagnetic"}, "notes_on_the_results": {"notes": ["Within 1.5 eV of the Fermi level the density of states, per eV and atom and averaged over about 0.1 eV, is highest (1.54) at the lower end of that range. Within 1.5 eV of the Fermi level it is lowest (0.38) at +0.60 eV."]}, "run_times": {"this_property": ["Our DFT code, r²SCAN single point with density of states (9 atoms, 9×9×9 k-mesh, 17×17×17 k-mesh for the density of states, spin-polarised): 37 s on 16 vCPUs (AMD EPYC)."]}}